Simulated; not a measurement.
{"formula": "Cu15Ga4Si", "space_group": "P4/mmm", "property": "plasma frequency and Fermi velocity", "method": {"name": "r²SCAN", "program": "The DFT code and BoltzTraP2 26.3.1", "known_error": "In our tests on 28 metals, its plasma frequencies missed the measured ones by 13% in the median and were mostly too high, most of all in the magnets Fe and FeSn, at 1.7 and 2.6 times the measured."}, "notes": ["BoltzTraP2 interpolated the bands from 3731 irreducible k-points. The sums over the Fermi surface are at 300 K, without spin–orbit coupling. The plasma frequency is Drude's, unscreened. All electrons are taken to have one mean free path λ, which isn't calculated. Correlations that make electrons heavier are left out."], "values": {"plasma_frequency_eV": 7.54, "rms_fermi_velocity_1e5_m_per_s": 9.81, "resistivity_times_mean_free_path_1e-16_ohm_m2": 8.85, "lowest_plasma_frequency_eV": 7.11, "highest_plasma_frequency_eV": 7.75, "resistivity_times_mean_free_path_along_best_axis_1e-16_ohm_m2": 8.3, "resistivity_times_mean_free_path_along_worst_axis_1e-16_ohm_m2": 10.2}, "structure": {"cell": {"a": 3.633, "c": 18.224}, "sites": [["Cu", "1a", 0, 0, 0], ["Cu", "2e", 0, 0.5, 0.5], ["Cu", "2g", 0, 0, 0.1971], ["Cu", "2g", 0, 0, 0.3992], ["Cu", "4i", 0, 0.5, 0.096], ["Cu", "4i", 0, 0.5, 0.2985], ["Ga", "2h", 0.5, 0.5, 0.198], ["Ga", "2h", 0.5, 0.5, 0.3993], ["Si", "1c", 0.5, 0.5, 0]], "relaxed_in": "r²SCAN", "starting_structure": "a calculated one from the Alexandria database"}, "ground_state": {"method": "r²SCAN", "program": "dft", "energy_above_hull_meV_per_atom": 16, "magnetic_order": "none"}, "notes_on_the_results": {"notes": ["The plasma frequency is 7.75 eV in the ab plane and 7.11 along c, with a root mean square of 7.54. On their own k-mesh, these sums have 0.27 states per eV and atom at the Fermi level.", "The resistivity times λ is 8.30 × 10⁻¹⁶ Ω m² in the ab plane and 10.2 along c, with a harmonic mean of 8.85."]}, "run_times": {"this_property": ["r²SCAN single point with band energies, 21 runs (20 atoms, 256 k-points): from 14 s (bands at 45 k-points) to 2.5 min (bands at 466 k-points) on 16 vCPUs, summing to 24 min.", "BoltzTraP2, band interpolation and Boltzmann transport, 5 runs (20 atoms): from 10 s (10 bands, 45 irreducible k-points) to 28 s (11 bands, 1,404 irreducible k-points) on 4 vCPUs (AMD EPYC), summing to 79 s.", "BoltzTraP2, band interpolation and Boltzmann transport (20 atoms, 11 bands, 3,731 irreducible k-points): 78 s on 32 vCPUs (AMD EPYC).", "Together these used 7.3 vCPU-hours."]}}